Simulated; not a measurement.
{"formula": "Tl2PbHfSe4", "space_group": "C2/c", "property": "orbital make-up of the electronic states", "method": {"name": "r²SCAN+rVV10, with Löwdin's projections of the states", "program": "our DFT code", "known_error": "In our tests on 61 crystals, our DFT code and VASP agreed within 0.05 eV on a centre and 1 point on a share nine times in ten, but another choice of orbitals often changes a share by 10 to 60% of itself, and typically moves a centre by 0.1 eV, or by 0.3 for an early metal's d and 0.7 for a metal's p."}, "notes": ["Our DFT code projects the states on free atoms' orbitals, made orthogonal by Löwdin's method, and our own script averages over energy, so counts and shares are approximate.", "A shell's centre is the mean energy of the middle 80% of its filled states, over all its element's atoms, and its marks are the means around their 10% and 90% points. Its count includes its share of the bonds, so a formally empty shell has one too.", "Energies are from the valence-band top, and states are counted down to −17 eV. A shell may have gaps between its marks, so its centre is a mean and needn't be a level. Weight in a distant band can pull a mark far out, and the centre too.", "The shares of the highest filled and the lowest empty state are means over any states that are degenerate with them. Those within 0.3 eV can differ, since a flatter band nearby can outweigh that state.", "The rest of the states lies in shells that aren't named, such as most elements' outer s, or in no orbital, as between the atoms. Most metals' empty p shells aren't projected on, so their neighbours' counts and shares take in part of that weight.", "These states are calculated without spin–orbit coupling, which would split Hf 5d, Pb 6p, Se 4p and Tl 6p.", "The remaining notes are on the crystal's structure and ground state.", "Without spin–orbit coupling, the gap in r²SCAN+rVV10 of a compound of Pb, Bi or Po can be far wider than the real one, as it is in PbTe and Bi₂Te₃.", "With spin–orbit coupling a gap in r²SCAN+rVV10 is usually too narrow, so it needn't be nearer the real one than the gap without."], "values": {"filled_shells": {"Tl 6s": {"electrons_per_atom": 1.9, "centre_eV": -5.05, "lower_mark_eV": -6.5, "upper_mark_eV": -1.5}, "Tl 6p": {"electrons_per_atom": 1.0, "centre_eV": null, "lower_mark_eV": null, "upper_mark_eV": -1.6}, "Pb 6s": {"electrons_per_atom": 1.9, "centre_eV": -7.58, "lower_mark_eV": -9.6, "upper_mark_eV": -1.6}, "Pb 6p": {"electrons_per_atom": 1.6, "centre_eV": null, "lower_mark_eV": null, "upper_mark_eV": -2.0}, "Hf 5d": {"electrons_per_atom": 2.6, "centre_eV": null, "lower_mark_eV": null, "upper_mark_eV": -1.4}, "Se 4p": {"electrons_per_atom": 4.6, "centre_eV": -2.81, "lower_mark_eV": -5.2, "upper_mark_eV": -1.2}}, "shares_within_0.3_eV_of_the_valence_band_top_percent": {"Se 4p": 73, "Tl 6s": 19, "Hf 5d": 2, "Tl 6p": 2, "Pb 6p": 1, "the rest": 2}, "shares_within_0.3_eV_of_the_conduction_band_bottom_percent": {"Tl 6p": 50, "Pb 6p": 23, "Se 4p": 8, "Hf 5d": 3, "Tl 6s": 1, "the rest": 15}, "shares_of_the_highest_filled_state_percent": {"Se 4p": 77, "Tl 6s": 19, "Pb 6p": 1, "Tl 6p": 1, "the rest": 2}, "shares_of_the_lowest_empty_state_percent": {"Tl 6p": 53, "Pb 6p": 24, "Se 4p": 6, "Hf 5d": 1, "the rest": 15}}, "structure": {"cell": {"a": 15.937, "b": 8.498, "c": 6.994, "beta": 109.15}, "sites": [["Tl", "8f", 0.248, 0.1261, 0.2282], ["Pb", "4e", 0, 0.8774, 0.25], ["Hf", "4e", 0, 0.3771, 0.25], ["Se", "8f", 0.0987, 0.3973, 0.0039], ["Se", "8f", 0.1088, 0.1582, 0.4667]], "relaxed_in": "r²SCAN+rVV10", "starting_structure": "a measured one from the Crystallography Open Database"}, "ground_state": {"method": "r²SCAN+rVV10", "program": "our DFT code", "energy_above_hull_meV_per_atom": 0, "magnetic_order": "none"}, "notes_on_the_results": {"notes": ["Part of Tl 6p lies far down, among the s bands, which pull its lower mark down to −13.2 eV, and can pull its centre too, which comes out at −5.12 eV, so neither is given as a value.", "Part of Pb 6p lies far down, among the s bands, which pull its lower mark down to −12.8 eV, and can pull its centre too, which comes out at −4.36 eV, so neither is given as a value.", "Part of Hf 5d lies far down, among the s bands, which pull its lower mark down to −11.1 eV, and can pull its centre too, which comes out at −3.70 eV, so neither is given as a value."]}, "run_times": {"this_property": ["Our DFT code, r²SCAN+rVV10 single point with density of states (16 atoms, 80 k-points, 576-point k-mesh for the density of states): 72 s on 16 vCPUs (AMD EPYC)."]}}